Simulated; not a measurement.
{"formula": "Sr2CuCrO3S", "space_group": "P4/nmm", "property": "band gap and magnetic moments under pressure", "method": {"name": "r²SCAN, from cells of slightly less and more volume with the shape and atoms relaxed, at 0 K", "program": "dft", "known_error": "In our tests of r²SCAN on nine mostly stiff crystals without moments, the gap's dE/d ln V was on average 1.0 eV from the measured one and its dE/dP 7 meV per GPa, though a soft crystal's error per GPa can be many times that, and those tests say nothing of a magnet's slopes."}, "notes": ["The remaining notes are on the crystal's structure and ground state.", "r²SCAN can choose the wrong magnetic order, or give one to a crystal that really has none."], "caution": "Some of these results are doubtful; see the notes after them.", "values": {"gap_slope_with_pressure_meV_per_GPa": 0.0, "gap_slope_with_log_volume_eV": 0.0, "least_direct_gap_slope_with_log_volume_eV": null, "log_moment_slope_with_log_volume": 0.16, "hydrostatic_bulk_modulus_GPa": 101}, "structure": {"origin_choice": 2, "cell": {"a": 3.901, "c": 15.342}, "sites": [["Sr", "2c", 0.25, 0.25, 0.1855], ["Sr", "2c", 0.25, 0.25, 0.4122], ["Cu", "2a", 0.75, 0.25, 0], ["Cr", "2c", 0.25, 0.25, 0.6945], ["O", "2c", 0.25, 0.25, 0.5719], ["O", "4f", 0.75, 0.25, 0.2895], ["S", "2c", 0.25, 0.25, 0.9087]], "relaxed_in": "r²SCAN", "starting_structure": "a calculated one from the Materials Project"}, "ground_state": {"method": "r²SCAN", "program": "dft", "energy_above_hull_meV_per_atom": 25, "band_gap_eV": 1.75, "magnetic_order": "antiferromagnetic"}, "notes_on_the_results": {"notes": ["With 2% less and more volume (steps of 0.02 in ln V), and the shape and atoms relaxed, in the same magnetic order, the pressure changes by +2.11 and −1.93 GPa, which is a bulk modulus of 101 GPa. Each 1% of volume changes a by 0.23% and c by 0.54%.", "The r²SCAN gap changes by −2 meV when squeezed and by −2 meV when stretched, so dE/d ln V is 0.00 eV and dE/dP is 0.0 meV per GPa. The two sides differ, so that slope is rough.", "The least direct gap changes by +24 meV when squeezed and by −65 meV when stretched. Those make no single slope. The squeezed side alone gives a dE/d ln V of −1.18 eV and the stretched side −3.24, and neither counts as a result.", "The integral of the spin density's size, which is 0.37 μB per atom, changes by −0.32% when squeezed and by +0.32% when stretched, so d ln m/d ln V is 0.16.", "A slope of under 1 eV in the volume is within the method's error, so even its sign is unsure.", "The remaining notes are on the crystal's structure and ground state.", "Without a U, the gap in r²SCAN of a compound with moments on an open d shell can be several times too narrow."]}, "run_times": {"this_property": ["r²SCAN relaxation in a fixed cell, 6 runs (32 atoms, 100 k-points, spin-polarised): from 42 s (1 step) to 87 s (5 steps) on 16 vCPUs (AMD EPYC), summing to 6.0 min.", "r²SCAN single point with band energies, 3 runs (32 atoms, 100 k-points, spin-polarised): from 47 s (bands at 33 k-points) to 59 s (bands at 49 k-points) on 16 vCPUs (AMD EPYC), summing to 2.6 min.", "Together these used 2.3 vCPU-hours."]}}